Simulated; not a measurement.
{"formula": "BaCu2GaSe4", "space_group": "I-42m", "property": "magnetic ground state among collinear orders", "method": {"name": "r²SCAN", "program": "dft", "known_error": "On metals with no moment on V to Ni or in an f shell in our tests, it told rightly whether a magnet has a net moment or is an antiferromagnet in 4 of 7, gave moments to 7 of 18 that have no magnetic order, and made weak magnets' moments several times too large. Its competing phases and elements may have used any of our builds. Put on one zero, their energies agreed within 0.13 meV per atom in nine of ten, but about one magnetic run in fifty ended in another state."}, "notes": ["The moments are spins alone, and a site's is that within a sphere whose radius is about 0.4 of its atom's shortest bond.", "The polarisation is averaged over about 0.1 eV."], "caution": "Some of these results are doubtful; see the notes after them.", "structure": {"cell": {"a": 6.753, "c": 8.467}, "sites": [["Ba", "2a", 0, 0, 0], ["Cu", "4d", 0, 0.5, 0.25], ["Ga", "2b", 0, 0, 0.5], ["Se", "8i", 0.201, 0.201, 0.3274]], "relaxed_in": "r²SCAN", "starting_structure": "a calculated one from the Alexandria database"}, "values": {"magnetic_order": "ferromagnetic", "kind_of_order_is_decided_in_this_method": false, "net_moment_μB_per_formula_unit": 0.23, "magnetisation_T": 0.014, "site_moments_μB": {"Cu": 0.05}, "spin_polarisation_at_fermi_level_percent": 5, "list_of_orders": [{"order": "parallel spins", "energy_meV_per_magnetic_atom": -2.4}, {"order": "no moments", "energy_meV_per_magnetic_atom": 0}]}, "ground_state": {"method": "r²SCAN", "program": "dft", "energy_above_hull_meV_per_atom": 73}, "notes_on_the_results": {"notes": ["By their coarse meshes of k-points, the list's energies can be several meV off.", "The magnetic order is undecided, since the lowest states are too close to rank with confidence. One of them has a net moment of 0.6 μB per formula unit, and the values are for another. The pairs that Se bridges at over 140° are Cu–Se–Cu at 4.78 Å (143°). DFT often gives a metal weak moments that the real one lacks, so this one's may not be real.", "No state is clearly lower than this one, of those found from eight collinear starts. The list's distances and energies, per Cu, are from rougher runs with fewer k-points, on the structure relaxed from parallel spins. With the full k-points, and relaxed only where that promised a gain, the best other state lies 0.7 meV per Cu higher. One rougher run, whose opposed spins are slight within the atomic spheres, ended 1.4 meV per Cu above parallel spins, and isn't counted among the other states."]}}